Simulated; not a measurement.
{"formula": "VI2", "space_group": "P-3m1", "property": "quasiparticle band gap", "method": {"name": "G₀W₀ from r²SCAN, without phonons or spin–orbit coupling, but for the values that name the coupling", "program": "VASP 6.6.1", "known_error": "In our tests on 16 magnetic insulators of 3d metals, G₀W₀ from r²SCAN missed the measured gap, mostly an optical one, by 0.35 eV on average and by 1.1 at worst, and was usually too narrow."}, "notes": ["The d orbitals of V are filled as in the ground state, but neither r²SCAN nor G₀W₀ has a U.", "Whether the gap is direct is judged in the zone of the magnetic cell, which is 4 times as large as the crystal's primitive cell and folds its bands.", "Excitations within a partly filled d shell can absorb light far below this gap.", "VASP gives the quasiparticle levels, in the ground state's magnetic order, and our own scripts extrapolate them in k-points and basis and interpolate them between k-points.", "The remaining notes are on the crystal's structure and ground state.", "r²SCAN+U+rVV10 can choose the wrong magnetic order, or give one to a crystal that really has none."], "caution": "Some of these results are doubtful; see the notes after them.", "structure": {"cell": {"a": 4.085, "c": 6.762}, "sites": [["V", "1a", 0, 0, 0], ["I", "2d", "1/3", "2/3", 0.2397]], "relaxed_in": "r²SCAN+U+rVV10 (U = 1 eV on V)", "starting_structure": "a calculated one from the Materials Project"}, "values": {"band_gap_eV": 3.24, "gap_type": "indirect, but nearly direct", "least_direct_gap_eV": 3.25, "numerical_error_eV": 0.19, "band_gap_with_spin_orbit_eV": 3.14, "band_gap_in_r²SCAN_eV": 2.21, "quasiparticle_weight_at_valence_top": 0.69, "quasiparticle_weight_at_conduction_bottom": 0.7}, "ground_state": {"method": "r²SCAN+U+rVV10", "program": "our DFT code", "energy_above_hull_meV_per_atom": 0, "band_gap_eV": 2.8, "band_gap_with_spin_orbit_eV": 2.75, "magnetic_order": "antiferromagnetic", "kind_of_order_is_decided_in_this_method": false}, "notes_on_the_results": {"notes": ["Other k-points, in another valley or along a flat band, lie so near an edge in energy that whether the gap is direct is too close to tell.", "By their charge within the atoms' spheres, at the nearest k-points that were calculated, the states at the top are 75% V d, and those at the bottom 68% V d. In these runs r²SCAN's own gap is 2.21 eV. The electrons' permittivity ε∞, in the RPA on r²SCAN's orbitals, is 4.3 on the finest mesh. The quasiparticles' weights Z are 0.69 at the top and 0.70 at the bottom.", "Convergence: meshes of 8 and 12 k-points, with the screening and the empty bands cut off at 100 eV, put the two edge states 3.39 eV apart. Extrapolating the mesh changes that by +0.05 eV, and extrapolating the basis by −0.20 eV. These steps are numerical, and only their sum is G₀W₀'s gap. The basis's effect was found on a coarse mesh, in the chemical cell with parallel spins, with cutoffs of up to 400 eV, and carried to these states by a fit on their orbitals. The gap's numerical error is about ±0.19 eV, mostly from the basis.", "With spin–orbit coupling and the spins along c, the gap is 3.14 eV. The shifts are those of like states in self-consistent r²SCAN+U, at the edges' k-points and others near them in energy. That run has a U of 4 eV, starts from the collinear filling of the d orbitals, and tries no other.", "The remaining notes are on the crystal's structure and ground state.", "In its magnetic order, a distortion strains the crystal by up to 0.5% and shifts atoms by up to 0.02 Å, which is averaged out in the structure that is given."]}, "run_times": {"this_property": ["Our DFT code, r²SCAN+U+rVV10 single point with band energies (12 atoms, 144 k-points, bands at 4 k-points, spin-polarised): 41 s on 16 vCPUs (Intel Xeon)."]}}